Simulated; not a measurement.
{"material": "amorphous B₄₂H₂₃Si₂₃N₁₂ at 1.703 g/cm³", "nominal_atomic_percent": {"B": 42.0, "H": 23.0, "N": 12.0, "Si": 23.0}, "how_its_cells_were_made": "Learned potentials (NEPs) cooled 6 melts of about 118 atoms (starting temperature 2500 to 2800 K) at 5.4 to 24 K/ps, at the stated density. Of several coolings of each, the amorphous one of lowest energy was annealed by the learned potential PET-MAD. The amorphous ones were 6 from NEP89. VASP, in r²SCAN+rVV10 without spin, then relaxed each glass's atoms at 0 K. Springs hindered gas molecules from forming while it was hot. The density is an input. So fast a quench leaves far more dangling bonds than a real film has, and the composition may really crystallise or unmix.", "cell": "Number 5 of 6. One cell's values scatter about the glass's.", "atoms_in_the_cell": {"B": 50, "H": 27, "N": 15, "Si": 27}, "structure": {"method": "A learned potential's quench, last relaxed in r²SCAN+rVV10 by our DFT code.", "cubic_cell_side_angstrom": 11.442, "positions_angstrom": {"B": [[9.68, 1.13, 7.12], [9.59, 11.16, 8.1], [4.27, 2.57, 1.58], [2.15, 9.81, 7.35], [10.59, 5.98, 2.27], [8.31, 5.71, 5.75], [7.79, 10.87, 8.68], [6.94, 9.92, 7.11], [7.9, 1.82, 7.0], [8.61, 10.01, 7.29], [4.74, 1.72, 0.13], [1.28, 5.7, 3.45], [7.08, 0.86, 5.61], [8.77, 4.76, 3.38], [1.7, 10.9, 1.28], [4.27, 11.43, 11.18], [2.89, 1.89, 2.49], [2.97, 2.1, 0.57], [4.67, 10.47, 1.44], [10.3, 6.49, 7.03], [7.0, 1.05, 8.44], [9.72, 11.01, 6.38], [4.62, 1.63, 3.01], [6.06, 1.14, 7.0], [8.23, 6.2, 10.23], [3.02, 10.22, 2.21], [5.98, 11.18, 7.99], [2.61, 11.11, 6.4], [5.81, 1.8, 1.67], [4.0, 11.33, 3.2], [3.86, 8.51, 5.34], [10.56, 5.75, 4.72], [7.95, 10.64, 5.7], [5.71, 0.34, 0.7], [6.61, 6.19, 9.11], [2.47, 9.55, 5.65], [2.47, 0.45, 11.41], [2.7, 11.31, 8.16], [8.78, 5.05, 0.86], [5.94, 11.07, 6.25], [3.13, 10.33, 0.47], [1.72, 1.18, 1.39], [5.59, 0.25, 2.46], [10.28, 6.91, 11.44], [8.77, 0.84, 5.63], [2.21, 0.21, 2.8], [7.02, 4.09, 10.83], [0.73, 7.73, 1.35], [2.84, 8.24, 6.83], [8.67, 1.13, 8.56]], "H": [[1.5, 0.2, 3.75], [3.66, 7.84, 4.38], [6.74, 1.38, 4.6], [10.55, 7.69, 10.58], [7.95, 9.94, 4.74], [7.74, 10.32, 9.72], [1.62, 9.44, 4.82], [6.7, 0.0, 0.13], [1.18, 8.22, 0.36], [10.66, 10.53, 5.83], [6.6, 1.72, 9.47], [1.12, 8.04, 2.43], [9.21, 1.33, 4.64], [2.34, 2.7, 3.17], [2.99, 9.34, 11.26], [7.89, 3.01, 6.92], [0.65, 10.34, 1.14], [10.43, 10.74, 8.86], [0.65, 1.72, 1.35], [8.71, 1.96, 1.94], [2.89, 9.16, 2.72], [6.5, 11.24, 3.07], [10.74, 6.93, 8.05], [10.6, 1.88, 7.09], [9.02, 1.78, 9.5], [9.07, 8.85, 7.53], [5.27, 9.43, 1.44]], "N": [[7.79, 7.27, 9.37], [7.67, 3.85, 3.36], [9.17, 5.42, 4.62], [11.17, 5.96, 6.02], [9.43, 5.16, 2.15], [11.05, 6.84, 1.2], [9.15, 6.05, 11.3], [2.08, 5.52, 4.64], [7.26, 5.19, 9.98], [11.33, 5.88, 3.51], [6.95, 5.24, 5.81], [7.78, 4.02, 0.61], [2.13, 6.98, 7.19], [6.6, 8.49, 7.11], [8.87, 6.55, 6.8]], "Si": [[4.5, 2.29, 6.7], [2.37, 1.53, 6.85], [6.4, 4.46, 4.34], [5.58, 2.86, 10.15], [2.16, 5.39, 1.58], [1.96, 3.73, 11.27], [5.87, 5.65, 7.2], [3.7, 5.06, 4.16], [4.42, 10.84, 9.23], [5.35, 6.31, 3.05], [7.9, 7.61, 7.76], [7.52, 2.84, 1.91], [4.71, 6.74, 10.04], [0.95, 9.96, 8.94], [5.04, 7.79, 6.76], [4.29, 4.5, 1.91], [4.11, 6.64, 0.95], [0.42, 2.92, 9.62], [4.65, 3.0, 4.53], [4.61, 3.95, 8.25], [1.61, 3.65, 7.74], [1.57, 0.76, 9.64], [3.91, 8.6, 8.84], [1.43, 5.68, 6.26], [3.04, 5.03, 9.66], [2.0, 7.07, 8.94], [4.29, 10.55, 5.1]]}}, "density": {"method": "It's an input.", "g_per_cm3": 1.7}, "pressure": {"method": "The static pressure at that density, in r²SCAN+rVV10 by our DFT code.", "known_error": "It was within 1.5 GPa of VASP's in 19 films. It depends on the quench, and isn't a prediction of a deposited film's stress.", "gpa": 0.0}, "thermal_conductivity": {"method": "Calculated by the harmonic theory of Allen and Feldman, in r²SCAN+rVV10 without spin, by our plane-wave PAW DFT code. That relaxed the cell's atoms again at its volume, to 0.003 eV/Å, and found its force constants by perturbation theory, at 500 eV and the k-point (¼, ¼, ¼). They were interpolated to 4×4×4 wavevectors. The long-ranged forces of the Born charges are left out in this cell, and the levels there are smeared by 0.05 eV. A mode's diffusivity sums its couplings to the others by the heat flux, and we gave that sum's delta function a Gaussian's standard deviation of 1.8 meV, which is four spacings of the lower half of the modes. The modes have Bose–Einstein statistics, and the structure is frozen at every temperature. Anharmonicity, the long free paths of sound waves, any electrons' heat and a film's interfaces are left out.", "known_error": "It failed its check, and can read far too low. For 17 films of silicon nitride, silicon and carbon at room temperature, it gave a median 0.7 of the measured value, and 0.4 to 1.0 for eight in ten. It told them apart no better than one constant does. Hydrogenated silicon came out at a third of the measured value, and a bulk diamond-like carbon at under a tenth. Three carbon films read 0.8 to 1.5 at room temperature, and 0.4 to 0.9 at 100 K.", "at_300_k_w_per_m_k": 0.471, "along_x_y_and_z_at_300_k_w_per_m_k": [0.405, 0.436, 0.574], "by_temperature_w_per_m_k": {"100 K": 0.245, "150 K": 0.336, "200 K": 0.398, "250 K": 0.441, "300 K": 0.471, "400 K": 0.512, "500 K": 0.536, "600 K": 0.551}, "notes_on_the_results": {"cautions": ["Its response to a field was very uneven, or off by over 10% by the program's estimate, so it was run again without the field."]}}, "run_times": ["r²SCAN+rVV10 relaxation, perturbation theory with a field and Allen–Feldman sums in our DFT code (119 atoms): 798 s on 16 vCPUs (AMD EPYC).", "r²SCAN+rVV10 relaxation, perturbation theory and Allen–Feldman sums in our DFT code (119 atoms): 555 s on 16 vCPUs (AMD EPYC)."]}